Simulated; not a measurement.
{"material": "amorphous SiO₂/largely crystalline HfO₂ with an oxide layer of 50% Al and 50% Ge", "family": "dipole layers between amorphous silica and largely crystalline hafnia", "design": {"dopant": "Ge", "codopant": "Al", "share": 50}, "added_cations_1e14_per_cm2": {"Al": 3.63, "Ge": 3.63}, "method": "Learned potentials made this structure. NEP89 quenched the two films, and PET-MAD relaxed them, and then, with every mass set to 25 u, melted the middle of the stack at 5000 K, held it at 3200 K for 4.5 ps, cooled it to 1400 K in 9 ps and then to 100 K, and relaxed it. r²SCAN at 500 eV (PAW, Γ point, dipole correction) then relaxed it for up to 12 steps, towards 0.12 eV/Å. Atoms tagged 0 stayed where the potentials put them, and those tagged 2 moved as one body. The undoped stacks' and crystalline oxides' values were calculated beforehand in the DFT code, with the same PAW files. A threshold shift is the vacuum step of a blank, which is the same stack with a layer of HfO₂, less this stack's.", "check_against_measurements": "This method missed its check: for six elements, differences between mean shifts were 0.32 V off, where 0.25 was allowed and predicting no change gives 0.44. That supports a large change's direction, and not its size. The other quantities are unchecked. Measured with Al alone, in other stacks: +40 mV for each 10¹⁴/cm² (Suarez-Segovia et al., IEEE Electron Device Letters), and +0.12 V for 0.56 nm of its oxide (Zheng et al., IEEE Transactions on Electron Devices, 2022). No measured shift was compared for Ge.", "limits": "There is no silicon channel, gate metal or fixed charge, and the layer was put at the interface by hand. The potentials have no explicit long-range electrostatics. PET-MAD's energies favour large dipoles more than r²SCAN's do, so it probably exaggerates differences between layers. The slab's free faces can set its gap. The melt's height is fixed by an assumed volume for each oxide, which the added thickness mostly repeats.", "note": "This is one small glass. Its step scatters from glass to glass by 0.6 to 1.2 V, depending on the layer, so only the mean of many is a prediction. A state's shares are as the DFT code divides it among the atoms, and another division would give other shares.", "zero_of_the_shifts": "The blank only adds HfO₂ to HfO₂, which should shift nothing, yet its vacuum step lies 0.26 ± 0.05 V from that of the stack with no layer, for an unknown cause. So the zero of these shifts is unsure by about that much, and those from the blank were mostly more negative than the measured ones.", "threshold_shift_of_all_cells_V": {"mean": 0.237, "standard_error": 0.084, "cells": 124, "mean_from_the_stack_with_no_layer": 0.502}, "r2SCAN": {"vacuum_step_hafnia_less_silica_eV": -2.161, "slab_gap_eV": 4.178, "highest_filled_state_shares": {"Si": 0.0, "O": 0.95, "Hf": 0.04, "Ge": 0.01, "Al": 0.0}, "lowest_empty_state_shares": {"Si": 0.0, "O": 0.4, "Hf": 0.58, "Ge": 0.01, "Al": 0.0}, "threshold_shift_V": 0.32, "largest_force_left_eV_per_angstrom": 0.106, "dopants": {"Al": {"effective_coordination_number": 4.37, "oxygen_bond_angstrom": 1.799, "share_of_its_oxygens_on_Si": 0.2, "share_of_its_oxygens_on_Hf": 0.73}, "Ge": {"effective_coordination_number": 4.24, "oxygen_bond_angstrom": 1.78, "share_of_its_oxygens_on_Si": 0.35, "share_of_its_oxygens_on_Hf": 0.53}}, "Si_O_Si_bridges": 42, "oxygens_on_one_Si": 12, "O_O_bonds": 0}, "structure_from_the_learned_potentials": {"cell_angstrom": [10.5, 10.5, 29.0], "elements": "Si O O O O Si Si O O O Si O Si O O Si Si O Si Si O O O O O O O Si O O Si O O O O O O O Si O Si Si O O Si O Si O O O O Si O O O O Si O O O Si O O Si O O Si O O Si Si Si O O O O Hf O O Hf Hf O O O O O Hf O O O O O Hf O O O Hf O O O O O O Hf O O Hf Hf Hf O O O O O Hf O O Hf Hf Hf O O Hf O O Hf O O O O Hf Hf O O Hf O Hf O Hf Hf O Hf Hf O O Ge Ge O O Al O O O O O Ge Ge Al O O O Al O O O Al", "tags": "1111101001001000110101010100110100111100100110101001001000011110010110111121112112111211121211222122111121221212211111122222212121221122221222221111111111111111111111", "positions_angstrom": [[8.499, 0.165, 11.911], [6.008, 7.037, 11.611], [1.308, 8.708, 11.688], [0.829, 9.147, 16.174], [3.532, 5.468, 12.337], [1.683, 9.349, 5.935], [9.202, 6.777, 9.629], [3.358, 4.165, 8.53], [4.925, 0.256, 5.692], [8.258, 7.877, 10.29], [9.61, 0.079, 6.119], [5.833, 0.377, 8.159], [3.519, 1.72, 11.47], [0.012, 7.313, 8.811], [5.95, 8.423, 5.363], [5.747, 9.278, 8.429], [8.444, 2.316, 10.006], [10.115, 0.063, 12.158], [7.364, 8.308, 6.207], [6.476, 2.255, 12.12], [2.105, 6.207, 7.778], [8.15, 1.835, 15.735], [8.967, 1.576, 5.941], [6.277, 3.349, 13.282], [4.511, 8.769, 7.484], [5.791, 8.985, 10.006], [7.072, 8.589, 7.79], [4.584, 9.181, 5.889], [8.491, 0.742, 10.399], [2.35, 0.635, 11.769], [1.116, 0.447, 8.24], [5.088, 1.421, 11.855], [8.209, 4.13, 6.631], [3.106, 8.949, 5.212], [2.598, 0.795, 15.987], [3.089, 2.988, 12.343], [7.118, 2.906, 10.766], [7.521, 9.361, 12.079], [8.014, 2.541, 6.863], [8.266, 6.064, 8.532], [4.192, 0.532, 16.216], [0.682, 6.831, 7.406], [0.907, 7.991, 6.328], [0.164, 0.869, 15.021], [6.886, 8.296, 11.021], [1.533, 2.036, 8.225], [1.443, 10.417, 15.282], [8.243, 2.182, 8.435], [1.39, 4.889, 9.883], [2.145, 10.183, 7.247], [6.48, 2.259, 6.455], [1.03, 10.268, 11.345], [10.131, 0.107, 7.676], [10.202, 5.732, 6.75], [2.326, 4.474, 14.402], [7.892, 6.78, 6.038], [8.597, 5.654, 6.982], [3.987, 2.076, 7.265], [8.492, 9.428, 5.799], [9.63, 5.756, 10.803], [2.436, 4.372, 12.82], [3.661, 6.522, 9.895], [9.788, 3.176, 10.426], [5.31, 1.259, 6.896], [0.48, 10.253, 5.241], [3.539, 1.956, 9.874], [3.064, 2.584, 8.463], [0.992, 10.422, 9.748], [3.703, 8.19, 12.469], [2.675, 5.5, 9.098], [2.194, 8.437, 13.027], [0.155, 4.508, 10.853], [5.445, 3.026, 18.201], [3.945, 6.795, 15.78], [1.927, 9.246, 21.975], [1.053, 6.156, 16.247], [8.922, 6.84, 19.679], [4.484, 9.611, 15.548], [8.925, 9.246, 21.973], [6.575, 2.764, 15.138], [1.884, 6.798, 19.721], [3.677, 8.92, 23.787], [3.599, 7.99, 20.175], [2.074, 2.886, 18.153], [9.74, 0.765, 17.771], [1.922, 1.273, 21.773], [8.099, 7.371, 16.482], [10.494, 5.429, 19.984], [3.761, 5.419, 20.157], [5.426, 3.994, 21.973], [7.15, 2.648, 19.959], [8.927, 3.998, 21.977], [5.297, 6.928, 19.726], [5.021, 1.725, 15.545], [3.676, 1.227, 23.727], [0.175, 6.479, 23.738], [3.678, 10.359, 22.257], [7.074, 7.963, 19.686], [7.176, 6.478, 23.733], [1.927, 3.998, 21.972], [2.003, 5.351, 18.376], [7.248, 0.193, 19.558], [3.842, 0.06, 20.161], [5.417, 1.524, 19.57], [0.179, 3.668, 23.786], [8.979, 8.507, 18.116], [5.426, 7.774, 23.363], [0.175, 10.361, 22.258], [7.116, 4.207, 18.495], [7.175, 3.668, 23.788], [0.254, 2.705, 19.85], [0.175, 8.922, 23.786], [8.924, 1.274, 21.776], [3.728, 2.622, 20.03], [3.677, 4.102, 18.546], [8.879, 3.295, 18.326], [0.886, 4.395, 12.283], [8.98, 1.674, 19.61], [0.382, 4.049, 18.247], [8.925, 7.774, 23.364], [8.927, 6.525, 21.779], [3.677, 6.478, 23.735], [5.425, 2.522, 23.363], [5.424, 1.273, 21.777], [0.176, 1.228, 23.73], [1.972, 1.582, 19.712], [7.174, 8.919, 23.788], [0.162, 7.953, 19.852], [5.424, 6.521, 21.78], [9.351, 7.533, 15.086], [8.926, 2.523, 23.362], [1.925, 7.775, 23.367], [2.075, 0.068, 18.433], [7.2, 5.429, 20.131], [0.176, 5.113, 22.264], [5.427, 9.244, 21.971], [3.677, 5.112, 22.262], [7.177, 1.227, 23.734], [0.365, 9.436, 18.398], [7.176, 5.11, 22.261], [1.925, 6.525, 21.782], [1.926, 2.523, 23.359], [7.177, 10.361, 22.26], [3.676, 3.669, 23.787], [6.304, 6.919, 15.757], [4.255, 6.817, 11.538], [9.798, 1.768, 16.244], [8.497, 5.919, 17.883], [2.088, 8.221, 18.267], [5.223, 8.282, 16.306], [6.902, 9.035, 16.86], [3.79, 4.476, 16.494], [4.811, 8.313, 18.098], [4.58, 0.437, 17.843], [0.06, 3.308, 16.415], [3.488, 9.351, 18.812], [2.607, 5.608, 15.685], [5.258, 5.572, 16.33], [6.618, 4.376, 16.256], [7.662, 1.284, 12.777], [0.066, 0.138, 20.103], [0.559, 7.547, 15.301], [5.418, 5.654, 18.153], [2.039, 9.77, 13.941], [1.592, 7.259, 13.924], [7.36, 9.286, 18.527]]}, "structure_after_r2SCAN": {"cell_angstrom": [10.5, 10.5, 29.0], "elements": "Si O O O O Si Si O O O Si O Si O O Si Si O Si Si O O O O O O O Si O O Si O O O O O O O Si O Si Si O O Si O Si O O O O Si O O O O Si O O O Si O O Si O O Si O O Si Si Si O O O O Hf O O Hf Hf O O O O O Hf O O O O O Hf O O O Hf O O O O O O Hf O O Hf Hf Hf O O O O O Hf O O Hf Hf Hf O O Hf O O Hf O O O O Hf Hf O O Hf O Hf O Hf Hf O Hf Hf O O Ge Ge O O Al O O O O O Ge Ge Al O O O Al O O O Al", "tags": "1111101001001000110101010100110100111100100110101001001000011110010110111121112112111211121211222122111121221212211111122222212121221122221222221111111111111111111111", "positions_angstrom": [[8.545, 0.114, 11.925], [6.06, 6.981, 11.577], [1.316, 8.627, 11.747], [1.12, 8.586, 16.343], [3.643, 5.329, 12.318], [1.683, 9.349, 5.935], [9.215, 6.759, 9.633], [3.358, 4.165, 8.53], [4.925, 0.256, 5.692], [8.288, 7.879, 10.283], [9.61, 0.079, 6.119], [5.833, 0.377, 8.159], [3.561, 1.599, 11.417], [0.012, 7.313, 8.811], [5.95, 8.423, 5.363], [5.747, 9.278, 8.429], [8.452, 2.322, 10.025], [10.161, 0.012, 12.157], [7.364, 8.308, 6.207], [6.482, 2.176, 12.202], [2.105, 6.207, 7.778], [8.41, 1.187, 15.847], [8.967, 1.576, 5.941], [6.22, 3.061, 13.52], [4.511, 8.769, 7.484], [5.809, 8.973, 10.008], [7.072, 8.589, 7.79], [4.584, 9.181, 5.889], [8.501, 0.753, 10.441], [2.444, 0.475, 11.786], [1.116, 0.447, 8.24], [5.134, 1.327, 11.816], [8.209, 4.13, 6.631], [3.106, 8.949, 5.212], [2.942, 0.17, 16.292], [3.074, 2.886, 12.206], [7.165, 2.889, 10.893], [7.542, 9.328, 12.082], [8.014, 2.541, 6.863], [8.266, 6.064, 8.532], [4.509, -0.237, 16.481], [0.682, 6.831, 7.406], [0.907, 7.991, 6.328], [0.487, 0.393, 15.332], [6.906, 8.269, 11.009], [1.533, 2.036, 8.225], [1.74, 9.908, 15.533], [8.243, 2.182, 8.435], [1.399, 4.885, 9.894], [2.145, 10.183, 7.247], [6.48, 2.259, 6.455], [1.083, 10.179, 11.352], [10.131, 0.107, 7.676], [10.202, 5.732, 6.75], [2.572, 4.158, 14.394], [7.892, 6.78, 6.038], [8.597, 5.654, 6.982], [3.987, 2.076, 7.265], [8.492, 9.428, 5.799], [9.654, 5.75, 10.821], [2.521, 4.259, 12.802], [3.687, 6.491, 9.891], [9.803, 3.176, 10.446], [5.31, 1.259, 6.896], [0.48, 10.253, 5.241], [3.555, 1.862, 9.827], [3.064, 2.584, 8.463], [1.02, 10.396, 9.755], [3.724, 8.045, 12.449], [2.675, 5.5, 9.098], [2.225, 8.244, 13.047], [0.186, 4.503, 10.888], [5.527, 2.259, 18.493], [4.213, 6.06, 16.055], [2.049, 8.416, 22.24], [1.324, 5.688, 16.327], [9.056, 6.064, 19.952], [4.678, 8.81, 15.844], [9.048, 8.416, 22.239], [6.817, 2.041, 15.167], [2.014, 5.997, 19.976], [3.8, 8.09, 24.053], [3.73, 7.156, 20.452], [2.14, 2.103, 18.457], [9.932, 0.064, 18.007], [2.045, 0.444, 22.039], [8.333, 6.628, 16.754], [10.639, 4.633, 20.304], [3.868, 4.587, 20.393], [5.548, 3.165, 22.239], [7.26, 1.833, 20.21], [9.049, 3.168, 22.242], [5.436, 6.091, 19.984], [5.426, 0.868, 15.751], [3.798, 0.397, 23.993], [0.297, 5.65, 24.004], [3.8, 9.529, 22.522], [7.21, 7.142, 19.968], [7.299, 5.648, 23.998], [2.05, 3.168, 22.238], [2.078, 4.6, 18.568], [7.387, -0.643, 19.894], [3.986, -0.771, 20.426], [5.53, 0.728, 19.835], [0.301, 2.838, 24.052], [9.115, 7.77, 18.412], [5.548, 6.944, 23.629], [0.298, 9.531, 22.524], [7.229, 3.387, 18.742], [7.297, 2.838, 24.054], [0.35, 1.896, 20.195], [0.298, 8.092, 24.052], [9.046, 0.444, 22.042], [3.825, 1.805, 20.279], [3.762, 3.295, 18.768], [8.995, 2.475, 18.616], [0.949, 4.378, 12.316], [9.096, 0.858, 19.884], [0.469, 3.275, 18.618], [9.048, 6.944, 23.63], [9.05, 5.696, 22.045], [3.8, 5.648, 24.001], [5.548, 1.693, 23.628], [5.546, 0.443, 22.043], [0.298, 0.398, 23.995], [2.072, 0.774, 19.986], [7.297, 8.089, 24.053], [0.312, 7.148, 20.069], [5.546, 5.691, 22.045], [9.56, 6.957, 15.375], [9.048, 1.693, 23.628], [2.047, 6.945, 23.633], [2.259, -0.715, 18.681], [7.309, 4.609, 20.387], [0.299, 4.283, 22.53], [5.549, 8.415, 22.237], [3.799, 4.282, 22.528], [7.299, 0.397, 24.0], [0.526, 8.671, 18.607], [7.299, 4.28, 22.527], [2.047, 5.696, 22.048], [2.049, 1.693, 23.625], [7.3, 9.531, 22.526], [3.798, 2.839, 24.053], [6.56, 6.079, 16.07], [4.314, 6.709, 11.524], [9.99, 1.154, 16.521], [8.707, 5.138, 18.165], [2.237, 7.435, 18.52], [5.423, 7.457, 16.574], [7.059, 8.229, 17.14], [3.879, 3.723, 16.694], [4.986, 7.528, 18.396], [4.854, -0.328, 18.112], [0.166, 2.74, 16.733], [3.631, 8.525, 19.089], [2.818, 4.964, 15.904], [5.452, 4.746, 16.561], [6.753, 3.484, 16.507], [7.699, 1.197, 12.869], [0.214, -0.683, 20.337], [0.782, 7.051, 15.384], [5.556, 4.849, 18.387], [2.257, 9.489, 14.076], [1.614, 7.012, 13.864], [7.458, 8.478, 18.818]]}, "run_times": ["melt and quench of 2 cells with the learned potential PET-MAD, 64 runs (166 atoms): 2,075 to 5,449 s each on 4 vCPUs (AMD EPYC, Intel Xeon).", "r²SCAN relaxation, 128 runs (166 atoms): 101 to 726 s each on 16 vCPUs (AMD EPYC, Intel Xeon).", "HSE06 single point, 4 runs (166 atoms): 355 to 490 s each on 16 vCPUs (AMD EPYC)."]}